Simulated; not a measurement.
{"formula": "AgHg2AlS4", "space_group": "I-42m", "property": "point defect", "of": {"defect": "Ni on Al's site"}, "method": {"name": "HSE06 supercell at one k-point, with the atoms held where r²SCAN left them after a search in PBEsol, and corrected for its size", "program": "VASP 6.6.1, with our DFT code for the band gap and the permittivities, and pydefect 0.10.1 for the correction", "known_error": "Twelve levels of V to Ni in five semiconductors, none an oxide or halide, lay 0.2 eV too near the valence band on average and up to 0.75."}, "notes": ["Charges from +3 to −3 were calculated, in a supercell of 48 atoms whose images lie 10.8 Å apart. There, at one mean-value k-point, away from Γ, VASP relaxed 36 defect structures with PBEsol, and then, with r²SCAN, the best at each charge that the defect held. A relaxation stops, often at its first step in the second functional, once it is predicted to gain under 4 meV more in the first or 8 meV in the second, and that gain is counted. One that runs out of steps may have up to 50 meV left. The size correction (after Kumagai and Oba) uses a static permittivity of 12.3 to 17.8 by axis.", "Where Ni has a partly filled d or f shell, its levels are less sure, since its structures and spins come from semilocal functionals, and a hybrid too can misplace such a shell.", "Only the nearest neighbours are listed, so longer bonds may be left out.", "The remaining notes are on the crystal's structure and ground state.", "r²SCAN puts Cu's and Ag's filled d levels too high, so such a compound's gap is typically 0.6 to 1.1 eV too narrow, and can close."], "caution": "Some of these results are doubtful; see the notes after them.", "structure": {"cell": {"a": 5.837, "c": 11.056}, "sites": [["Ag", "2a", 0, 0, 0], ["Hg", "4d", 0, 0.5, 0.25], ["Al", "2b", 0, 0, 0.5], ["S", "8i", 0.2283, 0.2283, 0.3865]], "relaxed_in": "r²SCAN", "starting_structure": "a calculated one, made by putting other elements into a structure from the Materials Project or the Crystallography Open Database and relaxing it with the learned potential PET-OMat"}, "values": {"host_band_gap_eV": 1.57, "stable_charges": null, "transition_levels": [{"charges": "+1/0", "above_valence_band_eV": null, "below_conduction_band_eV": null}, {"charges": "0/-1", "above_valence_band_eV": 0.54, "below_conduction_band_eV": 1.03}]}, "ground_state": {"method": "r²SCAN", "program": "our DFT code", "energy_above_hull_meV_per_atom": 22, "magnetic_order": "none"}, "notes_on_the_results": {"notes": ["VASP then ran HSE06 on six of the defect's structures and on the perfect cell, with the atoms held. Those are the states that were stable in r²SCAN or might become so, with any other spin that lay lowest in PBEsol but that neither of the two could hold, and the hybrid hasn't tested any other charge. The valence-band top is the perfect cell's highest level, moved by r²SCAN's step from its k-point to the true top, and the gap of 1.6 eV is HSE06's by our DFT code. These values leave out spin–orbit coupling, which narrows the ground state's gap by 0.03 eV.", "A carrier is widely spread in the hybrid. In so small a cell its exchange with itself and the size correction then make its level too deep, so that isn't settled.", "As the Fermi level rises through the gap, the defect's charge seems to go from +1 to 0, then −1. (+1/0) isn't settled, and came out 0.05 eV above the valence-band top and 1.52 eV below the conduction-band bottom. (0/−1) lies 0.54 eV above the valence-band top and 1.03 eV below the conduction-band bottom.", "Counting from the valence-band top, the study from r²SCAN's energies, in the same gap, has (+3/0) at 0.05 eV; (0/−1) at 1.01 eV.", "At a charge of −1, with two unpaired electrons and 84% of the atoms' spin on one Ni, it has 4 S at 2.24 Å, where Al had 4 S at 2.26 Å. At a charge of 0, with three unpaired electrons and 62% of the atoms' spin on one Ni, it has 4 S at 2.22 Å, where Al had 4 S at 2.26 Å. At a charge of +1, with two unpaired electrons and 64% of the atoms' spin on one Ni, it has 4 S at 2.20 Å, where Al had 4 S at 2.26 Å.", "In HSE06 some of the charge is in a band at a charge of +2, so that state is left out.", "At a charge of +1 a carrier has a wide orbital, which in so small a cell gains up to 0.12 eV too much by exchange with itself, so it may be bound that much less."]}, "run_times": {"this_property": ["Our DFT code, HSE06 single point with band energies (8 atoms, 75 k-points, bands at 2 k-points): 39 s on 16 vCPUs (AMD EPYC).", "Our DFT code, r²SCAN single point with band energies (8 atoms, 5×5×5 k-mesh, bands at 4 k-points): 10 s on 4 vCPUs (AMD EPYC).", "Our DFT code, r²SCAN DFPT Γ-point phonons, permittivity and Born charges with their ground state (8 atoms, 147 k-points, 8×8×8 k-mesh for the density and further k-points of its own for the field's response): 38 s on 16 vCPUs (AMD EPYC).", "Our DFT code, r²SCAN DFPT Γ-point phonons with their ground state (8 atoms, 432 k-points): 45 s on 16 vCPUs (AMD EPYC).", "pydefect, finite-size charge corrections, 44 runs: 2 to 5 s each on 4 vCPUs, summing to 1.8 min.", "Its runs, timed or not, include those on the perfect crystal, and the semilocal search for the defect's structures."]}}